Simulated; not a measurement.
{"formula": "YScZr2P4", "space_group": "P2/m", "property": "electric field gradients and quadrupole couplings", "method": {"name": "r²SCAN", "program": "dft", "known_error": "In our tests on 74 crystals, 83 quadrupole couplings of various elements lay typically 10% from the measured ones, and within 25% four times in five, though small ones can be far off."}, "notes": ["The gradients are for atoms at rest. Vzz is the tensor's principal value of largest size. A coupling is the size of eQVzz/h, for the isotope's tabulated quadrupole moment Q (Stone, IAEA, INDC(NDS)-0833, 2021). A site's number counts its element's sites in the structure's order."], "values": {"sites": {"Y": {"Vzz_1e21_V_per_m2": 0.5, "asymmetry": 0.56}, "Sc": {"Vzz_1e21_V_per_m2": 0.41, "asymmetry": 0.45, "Vzz_axis": "at 52° to its shortest bond (to P)", "isotope": "45Sc", "quadrupole_coupling_size_MHz": 2.19, "highest_NQR_line_MHz": 0.459}, "Zr1": {"Vzz_1e21_V_per_m2": -1.34, "asymmetry": 0.02, "isotope": "91Zr", "quadrupole_coupling_size_MHz": 5.72, "highest_NQR_line_MHz": 1.72}, "Zr2": {"Vzz_1e21_V_per_m2": -1.38, "asymmetry": 0.03, "isotope": "91Zr", "quadrupole_coupling_size_MHz": 5.89, "highest_NQR_line_MHz": 1.77}, "P1": {"Vzz_1e21_V_per_m2": -1.0, "asymmetry": 0.14}, "P2": {"Vzz_1e21_V_per_m2": 0.98, "asymmetry": 0.24}}}, "structure": {"cell": {"a": 6.573, "b": 3.797, "c": 6.636, "beta": 109.29}, "sites": [["Y", "1a", 0, 0, 0], ["Sc", "1e", 0.5, 0.5, 0], ["Zr", "1f", 0, 0.5, 0.5], ["Zr", "1g", 0.5, 0, 0.5], ["P", "2m", 0.2547, 0, 0.7451], ["P", "2n", 0.2597, 0.5, 0.2598]], "relaxed_in": "r²SCAN", "starting_structure": "a calculated one from the Alexandria database"}, "ground_state": {"method": "r²SCAN", "program": "dft", "energy_above_hull_meV_per_atom": 26, "magnetic_order": "none"}, "notes_on_the_results": {"notes": ["At Y, Zr1, Zr2, P1 and P2, a coarser mesh of k-points may change the gradient by up to a quarter, or by 0.04 × 10²¹ V/m² where it is small."]}, "run_times": {"this_property": ["r²SCAN single point with electric field gradients, 2 runs (8 atoms): 13 s (1,170 k-points) and 27 s (2,574 k-points) on 16 vCPUs (AMD EPYC)."]}}